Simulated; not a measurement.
{"formula": "K2Na(NH2)3", "space_group": "P4_2/m", "property": "Seebeck coefficient against doping and temperature", "of": {"carriers": "electrons"}, "method": {"name": "Boltzmann equation at a constant relaxation time, on r²SCAN's bands with spin–orbit coupling", "program": "The DFT code and BoltzTraP2 26.3.1", "known_error": "In our only tests with gaps over 1 eV in r²SCAN, on three oxides and TiCoSb, whose gaps reach 2.2 eV, it fell short of all 14 measured coefficients, typically by a third. Our checks add no k-points between the lines that a note describes, so a value can occasionally be off by several times what they show, above all where many bands cross near an edge, as in a supercell."}, "notes": ["Each mass is that of one parabolic band with as many electrons and the same conductivity or Seebeck coefficient.", "The values without an axis are for grains of all orientations side by side.", "While one sign of carrier conducts, the coefficient depends on how the relaxation time changes with energy, and not on its length. The second set of values has scattering in proportion to the density of states, which in doped crystals missed measurements by more, nearly always falling short, and sometimes had the wrong sign.", "The highest power factor is sought among the dopings of 10¹⁷ to 10²¹ per cm³ that give the coefficient the carriers' own sign, and leave the Fermi level within 0.5 eV of the gap.", "Doping only moves the Fermi level in the static crystal's bands, which is crude at 10²¹ per cm³. Phonon drag and polarons are left out, and whether the crystal can be so doped or so heated isn't calculated.", "The remaining notes are on the crystal's structure and ground state.", "The gap in r²SCAN is typically 20 to 30% too narrow, by our tests."], "caution": "Some of these results are doubtful; see the notes after them.", "values": {"net_doping_per_cm3": [1e+18, 1e+19, 1e+20, 1e+21], "seebeck_coefficient_microvolt_per_K": {"300 K": [-400, -210, -67, null], "600 K": [-491, -296, -123, null], "900 K": [-545, -348, -165, null]}, "seebeck_coefficient_with_scattering_by_density_of_states_microvolt_per_K": {"300 K": [-355, -168, -42, null], "600 K": [-442, -248, -85, null], "900 K": [-494, -298, -120, null]}, "seebeck_coefficient_by_axis_microvolt_per_K": {"a": {"300 K": [-400, -210, -67, null], "600 K": [-490, -295, -122, null], "900 K": [-544, -347, -164, null]}, "c": {"300 K": [-400, -210, -68, null], "600 K": [-492, -296, -124, null], "900 K": [-547, -350, -168, null]}}, "conductivity_over_relaxation_time_1e18_per_ohm_m_s": {"300 K": [0.057, 0.57, 5.4, null], "600 K": [0.055, 0.55, 5.3, null], "900 K": [0.053, 0.53, 5.1, null]}, "conductivity_over_relaxation_time_by_axis_1e18_per_ohm_m_s": {"a": {"300 K": [0.057, 0.57, 5.4, null], "600 K": [0.055, 0.55, 5.2, null], "900 K": [0.053, 0.53, 5.1, null]}, "c": {"300 K": [0.057, 0.56, 5.4, null], "600 K": [0.055, 0.55, 5.3, null], "900 K": [0.053, 0.53, 5.2, null]}}, "fermi_level_above_the_conduction_band_bottom_eV": {"300 K": [-0.05, 0.01, 0.15, null], "600 K": [-0.17, -0.04, 0.14, null], "900 K": [-0.3, -0.11, 0.11, null]}, "conductivity_mass_in_electron_masses": {"300 K": [0.49, 0.5, 0.52, null], "600 K": [0.51, 0.51, 0.54, null], "900 K": [0.53, 0.53, 0.55, null]}, "seebeck_mass_in_electron_masses": {"300 K": [0.48, 0.48, 0.5, null], "600 K": [0.49, 0.49, 0.5, null], "900 K": [0.5, 0.5, 0.51, null]}, "highest_power_factor_over_relaxation_time_1e10_W_per_m_K2_s": {"300 K": 2.9, "600 K": 8.0, "900 K": 14}, "doping_at_that_power_factor_per_cm3": {"300 K": 3e+19, "600 K": 9e+19, "900 K": 2e+20}, "seebeck_coefficient_at_that_power_factor_microvolt_per_K": {"300 K": -132, "600 K": -132, "900 K": -134}, "gap_of_these_bands_eV": 2.61}, "structure": {"cell": {"a": 6.995, "c": 12.298}, "sites": [["K", "2a", 0, 0, 0], ["K", "2f", 0.5, 0.5, 0.25], ["K", "4i", 0, 0.5, 0.152], ["Na", "4j", 0.3647, 0.3287, 0], ["N", "4j", 0.2749, 0.6599, 0], ["N", "8k", 0.1894, 0.7324, 0.3356], ["H", "8k", 0.0611, 0.668, 0.3521], ["H", "8k", 0.1512, 0.8344, 0.2802], ["H", "8k", 0.2501, 0.2927, 0.4351]], "relaxed_in": "r²SCAN", "starting_structure": "a measured one from the Crystallography Open Database"}, "ground_state": {"method": "r²SCAN", "program": "dft", "energy_above_hull_meV_per_atom": 0, "magnetic_order": "none"}, "notes_on_the_results": {"notes": ["The bands have a gap of 2.61 eV, against a gap of 2.61 eV without spin–orbit coupling.", "The sums count the calculated bands' states within 1.2 eV of the band edges, with BoltzTraP2's limit on the Fermi function's argument (fd._FD_XMAX) set to 60. For the second set, our script finds the mean squared velocity at each energy in bins of 0.005 meV, on up to eight randomly shifted k-meshes.", "BoltzTraP2 interpolated the bands from 288 k-points that symmetry leaves distinct, and misses further points near the edges by about 1 meV. The crystal's lattice planes lie up to 12.3 Å apart, so each k-point near a band edge was put on a line of 16 across the zone, at right angles to those planes. As a check, the sums were repeated with lines of half as many, and with a Fourier series that is smoother from one line to the next, each time with other random shifts. That changes the given tables of Seebeck coefficients and conductivities by 2% or less, with a coefficient's size taken as at least 86 μV/K and at most 500.", "A null Seebeck coefficient at one doping is where the Fermi level would lie over 0.5 eV beyond the gap, which wasn't calculated."]}, "run_times": {"this_property": ["r²SCAN+SOC single point with band energies, 3 runs (48 atoms, 16 k-points): from 24 s (bands at 16 k-points) to 67 s (bands at 61 k-points) on 16 vCPUs, summing to 2.0 min.", "r²SCAN+SOC single point with band energies, 2 runs (48 atoms, 16 k-points): 1.7 min (bands at 114 k-points) and 4.2 min (bands at 115 k-points) on 16 vCPUs (Intel Xeon).", "BoltzTraP2, band interpolation and Boltzmann transport, 3 runs (48 atoms, 14 bands): from 7 s to 12 s (both of those: 288 irreducible k-points) on 4 vCPUs (AMD EPYC), summing to 29 s.", "Together these used 2.1 vCPU-hours."]}}